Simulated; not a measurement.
{"formula": "Na2MnTe2", "space_group": "Ibam", "property": "magnetic ground state among collinear orders", "method": {"name": "r²SCAN+rVV10", "program": "dft", "known_error": "On insulators without a U in our tests, it told rightly whether a magnet has a net moment or is an antiferromagnet in 124 of 135, missed measured ordered moments by 0.4 μB on average, and gave an order to 9 of 22 that really have none. Its competing phases and elements may have used any of our builds. Put on one zero, their energies agreed within 0.13 meV per atom in nine of ten, but about one magnetic run in fifty ended in another state."}, "notes": ["The moments are spins alone, and a site's is that within a sphere whose radius is about 0.4 of its atom's shortest bond.", "The values with spin–orbit coupling rest on a further run, with no atom moved and the spins started along c. All the others leave it out.", "Without a U, the gap in r²SCAN+rVV10 of a compound with moments on an open d shell can be several times too narrow."], "caution": "Some of these results are doubtful; see the notes after them.", "values": {"magnetic_order": "antiferromagnetic", "kind_of_order_is_decided_in_this_method": true, "net_moment_μB_per_formula_unit": 0.0, "site_moments_μB": {"Mn": [4.19, -4.19]}, "with_spin_orbit": {"sizes_of_spin_moments_μB": {"Mn": 4.19}}, "without_it_on_the_same_k_points": {"sizes_of_spin_moments_μB": {"Mn": 4.19}}, "list_of_orders": [{"order": "the ground state's order (spins opposed in all of the Mn–Mn pairs at 3.24 Å, all at 7.17 Å and half at 7.28 Å)", "energy_meV_per_magnetic_atom": -185}, {"order": "spins opposed in all of the Mn–Mn pairs at 3.24 Å, none at 7.17 Å and all at 7.28 Å", "energy_meV_per_magnetic_atom": -184}, {"order": "spins opposed in all of the Mn–Mn pairs at 3.24 Å, none at 7.17 Å and none at 7.28 Å", "energy_meV_per_magnetic_atom": -183}, {"order": "spins opposed in half of the Mn–Mn pairs at 3.24 Å, none at 7.17 Å and half at 7.28 Å", "energy_meV_per_magnetic_atom": -94}, {"order": "parallel spins", "energy_meV_per_magnetic_atom": 0}]}, "structure": {"cell": {"a": 7.104, "b": 12.727, "c": 6.343}, "sites": [["Na", "8j", 0.1639, 0.3643, 0], ["Mn", "4a", 0, 0, 0.25], ["Te", "8j", 0.2217, 0.1197, 0]], "relaxed_in": "r²SCAN+rVV10", "starting_structure": "a calculated one from the Alexandria database"}, "ground_state": {"method": "r²SCAN+rVV10", "program": "dft", "energy_above_hull_meV_per_atom": 0}, "notes_on_the_results": {"notes": ["By their coarse meshes of k-points, the list's energies can be several meV off.", "Spins are opposed in all of the Mn–Mn pairs at 3.17 Å.", "This is the lowest state found from eight collinear starts. The list's distances and energies, per Mn, are from rougher runs with fewer k-points, on the structure relaxed from parallel spins. With the two compared states relaxed and with the full k-points, this state lies 198 meV per Mn below parallel spins. The list leaves out further states, from −92 up."]}}